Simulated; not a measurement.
{"formula": "La3Mg2Ge4", "space_group": "C2/m", "property": "electric field gradients and quadrupole couplings", "method": {"name": "r²SCAN", "program": "dft", "known_error": "In our tests on 74 crystals, 83 quadrupole couplings of various elements lay typically 10% from the measured ones, and within 25% four times in five, though small ones can be far off."}, "notes": ["The gradients are for atoms at rest. Vzz is the tensor's principal value of largest size. A coupling is the size of eQVzz/h, for the isotope's tabulated quadrupole moment Q (Stone, IAEA, INDC(NDS)-0833, 2021). A site's number counts its element's sites in the structure's order."], "caution": "Some of these results are doubtful; see the notes after them.", "values": {"sites": {"La1": {"Vzz_1e21_V_per_m2": -6.51, "asymmetry": 0.16, "Vzz_axis": "towards a neighbouring Ge", "isotope": "139La", "quadrupole_coupling_size_MHz": 32.4, "highest_NQR_line_MHz": 6.93}, "La2": {"Vzz_1e21_V_per_m2": -6.4, "asymmetry": 0.48, "Vzz_axis": "along b", "isotope": "139La", "quadrupole_coupling_size_MHz": 31.9, "highest_NQR_line_MHz": 6.67}, "Mg": {"Vzz_1e21_V_per_m2": 0.74, "asymmetry": 0.97, "isotope": "25Mg", "quadrupole_coupling_size_MHz": 3.56, "highest_NQR_line_MHz": 0.947}, "Ge1": {"Vzz_1e21_V_per_m2": 5.52, "asymmetry": 0.41, "isotope": "73Ge", "quadrupole_coupling_size_MHz": 26.2, "highest_NQR_line_MHz": 4.3}, "Ge2": {"Vzz_1e21_V_per_m2": -13.5, "asymmetry": 0.56, "isotope": "73Ge", "quadrupole_coupling_size_MHz": 64.1, "highest_NQR_line_MHz": 10.4}}}, "structure": {"cell": {"a": 12.251, "b": 4.346, "c": 8.989, "beta": 112.48}, "sites": [["La", "2a", 0, 0, 0], ["La", "4i", 0.3888, 0, 0.3126], ["Mg", "4i", 0.3066, 0, 0.6497], ["Ge", "4i", 0.0891, 0, 0.3874], ["Ge", "4i", 0.28, 0, 0.9431]], "relaxed_in": "r²SCAN", "starting_structure": "a calculated one from the Alexandria database"}, "ground_state": {"method": "r²SCAN", "program": "dft", "energy_above_hull_meV_per_atom": 38, "magnetic_order": "none"}, "notes_on_the_results": {"notes": ["At Mg, Ge1 and Ge2, a coarser mesh of k-points may change the gradient by up to a quarter, or by 0.04 × 10²¹ V/m² where it is small.", "Where the asymmetry is near 1, Vzz's sign and axis say little."]}, "run_times": {"this_property": ["r²SCAN single point with electric field gradients, 2 runs (9 atoms): 22 s (945 k-points) and 36 s (1,920 k-points) on 16 vCPUs (AMD EPYC)."]}}